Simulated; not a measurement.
{"title": "The resistivity that dilute N adds to Rh", "method": "Plane-wave PAW DFT in our DFT code, at 570 eV with a Fermi–Dirac smearing of 0.1 eV. In a small cell of 64 sites, r²SCAN relaxed each defect from one or more shaken starts with no symmetry, and the lowest end was searched for lower electronic and magnetic states in each functional but LAK, which is run without spin, and only where r²SCAN finds no moment. A moment that gains under 0.01 eV is dropped. That form, and up to two within 0.2 eV of it, were then relaxed with their symmetry held in a large cell of 216 sites at the crystal's own lattice, which chose between them. The resistivity is that of a lone defect in the infinite metal, to all orders in the large cell's self-consistent potential (on 3×3×3 k-points), and is averaged over its equivalent sites and orientations. One at.% is one defect for each 100 of the crystal's atoms. PBEsol, RPBE and LAK take the same structure, scaled to their own volume of the crystal. It's the cold, dilute limit, with no phonons, clusters or Kondo effect, and with no spin–orbit coupling unless that is named.", "our tests": "In our r²SCAN tests on about ten symmetric defects in six good metals, a denser mesh or a smearing of 0.04 eV changed the resistivity by at most 2%, and a cell of half the size by at most 4% (or 5% for one very weak scatterer). On 28 impurities' places, about twice as many fresh starts of the same kinds found nothing lower by more than about 0.01 eV, but other kinds of start often did. The functionals' spread is no bound on the error. Every guest between the sites also had a separate search, which began with it in a host atom's place. That found a lower form for about one in twelve, all in compounds, and their records give that form or tell of it. About half of all the guests between the sites also had a wider search in VASP, which led to a form lower than ours for about 4% of them, so some of the rest probably have one too. Where H, B, C, N, O, F, P, S, Cl or Ar stands for a host atom, it was also searched from farther off that site. That found a lower form or pair at about one site in five, as their records say. Other guests had that search only in a few roomy hosts. About 600 of the searched sites also had a wider search in VASP, which led to a still lower form or pair at about 4% of them, so some of the rest probably have one too.", "lab check": "This method passed its lab check on elemental metals. The main method differed from the measured residual resistivities of 67 solutes and vacancies, in 12 elemental metals, by 30% on average, where our limit for passing is 35%. The 6 vacancies were off by a factor of 1.6 on average (5 too high), and the 12 solutes in cobalt by a factor of 1.6 on average (11 too low). The worst was a magnetic solute, too low by a factor of 4.9 in r²SCAN, but within a quarter in three other functionals. The main method differed from 6 less certain values, among them Ru's only two, by a factor of 2.3 on average. We found no measurement for Rh, Ir or a compound.", "host": {"formula": "Rh", "structure": "fcc", "space group": "Fm-3m (225)", "a, b and c in r²SCAN, Å": [3.802, 3.802, 3.802]}, "defects": [{"defect": "N between the sites", "the added resistivity in the dilute limit, in µΩ·cm per at.%, as a mean over directions": {"r²SCAN": 2.18, "PBEsol": 2.24, "RPBE": 2.26, "LAK": 2.15}, "the methods' range, as % of their mean": 5, "that resistivity from the small cell, in r²SCAN": {"relaxed": 2.11}, "the relaxed defect, in r²SCAN": {"nearest atoms' distances from it, Å (and those of their sites in the perfect crystal)": ["6 Rh at 2.00 (1.90)"], "largest move of a host atom, Å": 0.1, "swelling of the crystal at a fixed number of sites, Å³, from the stress": 9.1, "Bader charge, e": -0.91}, "search": {"starts": 3, "of which ended in this form": 2, "next lowest ends, in r²SCAN": [{"eV higher, in the small cell": 0.25, "nearest atoms": {"Rh": 4}, "shortest distance, Å": 1.85}]}}, {"defect": "N bound to a vacancy on the Rh site", "the added resistivity in the dilute limit, in µΩ·cm per at.%, as a mean over directions": {"r²SCAN": 4.71, "PBEsol": 4.81, "RPBE": 4.83, "LAK": 4.65}, "the methods' range, as % of their mean": 4, "that resistivity from the small cell, in r²SCAN": {"relaxed": 4.63, "with the host's atoms left on their sites": 4.22}, "the relaxed defect, in r²SCAN": {"nearest atoms' distances from it, Å (and those of their sites in the perfect crystal)": ["1 Rh at 1.96 (1.90)", "4 Rh at 1.97 (1.90)"], "largest move of a host atom, Å": 0.08, "distance from the site's middle, Å": 1.91, "swelling of the crystal at a fixed number of sites, Å³, from the stress": 2.9, "Bader charge, e": -0.85}, "search": {"starts": 4, "of which ended in this form": 3, "next lowest ends, in r²SCAN": [{"eV higher, in the small cell": 0.47, "nearest atoms": {"Rh": 3}, "shortest distance, Å": 1.91}]}}], "where it sits": {"about": "Each place's energy over the lowest one's, in eV, with any host atom that it replaces returned to the crystal. Vibrations are left out, and this doesn't say how much dissolves.", "between the sites": {"r²SCAN": 0.0, "PBEsol": 0.0, "RPBE": 0.0}, "bound to a vacancy on the Rh site": {"r²SCAN": 0.94, "PBEsol": 1.17, "RPBE": 0.88}}, "series": ["The resistivity of N between the sites in conductors for wiring", "The resistivity of foreign atoms between the sites of Rh", "The resistivity of N in place of an atom in conductors for wiring", "The resistivity of foreign atoms on the Rh site of Rh"], "structures, in r²SCAN": {"crystal": {"primitive vectors, Å": [[0.0, 1.9011, 1.9011], [1.9011, 0.0, 1.9011], [1.9011, 1.9011, 0.0]], "atoms, Å": ["Rh 0 0 0"], "supercell, in primitive vectors": [[6, 0, 0], [0, 6, 0], [0, 0, 6]]}, "N between the sites": {"place in the crystal, Å": [1.901, 1.901, 1.901], "nearest atoms, from there": ["N 0 0 0", "Rh 0 0 -2.001", "Rh 0 -2.001 0", "Rh 2.001 0 0", "Rh -2.001 0 0", "Rh 0 2.001 0", "Rh 0 0 2.001", "Rh -1.933 -1.933 -1.933", "Rh 1.933 1.933 -1.933", "Rh 1.933 -1.933 1.933", "Rh 1.933 1.933 1.933", "Rh -1.933 -1.933 1.933", "Rh -1.933 1.933 -1.933", "Rh -1.933 1.933 1.933", "Rh 1.933 -1.933 -1.933"]}, "N bound to a vacancy on the Rh site": {"place in the crystal, Å": [0.0, 0.0, 0.0], "nearest atoms, from there": ["N 0 -1.905 0", "Rh 1.872 1.876 0", "Rh 0 1.876 -1.872", "Rh 0 1.876 1.872", "Rh -1.872 1.876 0", "Rh 1.91 0.038 1.91", "Rh -1.91 0.038 -1.91", "Rh -1.91 0.038 1.91", "Rh 1.91 0.038 -1.91", "Rh -1.97 -1.858 0", "Rh 0 -1.858 1.97", "Rh 0 -1.858 -1.97", "Rh 1.97 -1.858 0", "Rh 0 3.784 0", "Rh 0 0.024 3.796", "Rh -3.796 0.024 0", "Rh 3.796 0.024 0", "Rh 0 0.024 -3.796", "Rh 0 -3.864 0", "Rh 1.9 3.798 -1.9", "Rh 1.9 3.798 1.9", "Rh -1.9 3.798 -1.9", "Rh -1.9 3.798 1.9"]}}, "run_times": ["r²SCAN relaxation of the perfect crystal in our DFT code (1 atoms): 4 s on 8 vCPUs (AMD EPYC).", "r²SCAN relaxations from several starts, without symmetry, in our DFT code, 2 runs (64 to 65 atoms): 1,057 to 1,111 s each on 16 vCPUs (AMD EPYC).", "r²SCAN search for lower electronic states in our DFT code, 2 runs (64 to 65 atoms): 523 to 601 s each on 16 vCPUs (AMD EPYC).", "PBEsol stresses of the perfect crystal, for its volume, in our DFT code (1 atoms): 6 s on 8 vCPUs (AMD EPYC).", "PBEsol search for lower electronic states in our DFT code, 2 runs (64 to 65 atoms): 163 to 311 s each on 16 vCPUs (AMD EPYC).", "RPBE stresses of the perfect crystal, for its volume, in our DFT code (1 atoms): 6 s on 8 vCPUs (AMD EPYC).", "RPBE search for lower electronic states in our DFT code, 2 runs (64 to 65 atoms): 167 to 325 s each on 16 vCPUs (AMD EPYC).", "r²SCAN relaxation in our DFT code, 2 runs (216 to 217 atoms): 96 to 275 s each on 16 vCPUs (AMD EPYC).", "r²SCAN residual resistivity in our DFT code, 5 runs (64 to 217 atoms): 61 to 431 s each on 16 vCPUs (AMD EPYC).", "PBEsol residual resistivity in our DFT code, 2 runs (216 to 217 atoms): 266 to 368 s each on 16 vCPUs (AMD EPYC).", "RPBE residual resistivity in our DFT code (217 atoms): 323 s on 16 vCPUs (AMD EPYC).", "LAK stresses of the perfect crystal, for its volume, in our DFT code (1 atoms): 7 s on 8 vCPUs (AMD EPYC).", "LAK residual resistivity in our DFT code (217 atoms): 322 s on 16 vCPUs (AMD EPYC).", "r²SCAN single point on the perfect supercell in our DFT code, 2 runs (64 to 216 atoms): 8 to 33 s each on 16 vCPUs (AMD EPYC).", "PBEsol single point on the perfect supercell in our DFT code (216 atoms): 31 s on 16 vCPUs (AMD EPYC).", "RPBE single point on the perfect supercell in our DFT code (216 atoms): 27 s on 16 vCPUs (AMD EPYC).", "r²SCAN stresses of the perfect crystal, for its volume, in our DFT code (1 atoms): 9 s on 8 vCPUs (AMD EPYC).", "RPBE residual resistivity in our DFT code, in which at least one calculation stopped for want of memory: 299 s on 16 vCPUs (AMD EPYC).", "RPBE residual resistivity in our DFT code (216 atoms): 24 s on one H200.", "LAK residual resistivity in our DFT code, in which at least one calculation stopped for want of memory: 217 s on 16 vCPUs (AMD EPYC).", "LAK residual resistivity in our DFT code (216 atoms): 36 s on one H200."]}